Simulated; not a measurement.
{"material": "amorphous SiO₂/largely crystalline HfO₂ with an oxide layer of Mo", "family": "dipole layers between amorphous silica and largely crystalline hafnia", "design": {"dopant": "Mo", "codopant": null, "share": 50}, "added_cations_1e14_per_cm2": {"Mo": 7.26}, "method": "Learned potentials made this structure. NEP89 quenched the two films, and PET-MAD relaxed them, and then, with every mass set to 25 u, melted the middle of the stack at 5000 K, held it at 3200 K for 4.5 ps, cooled it to 1400 K in 9 ps and then to 100 K, and relaxed it. r²SCAN at 500 eV (PAW, Γ point, dipole correction) then relaxed it for up to 12 steps, towards 0.12 eV/Å. Atoms tagged 0 stayed where the potentials put them, and those tagged 2 moved as one body. The undoped stacks' and crystalline oxides' values were calculated beforehand in the DFT code, with the same PAW files. A threshold shift is the vacuum step of a blank, which is the same stack with a layer of HfO₂, less this stack's.", "check_against_measurements": "This method missed its check: for six elements, differences between mean shifts were 0.32 V off, where 0.25 was allowed and predicting no change gives 0.44. That supports a large change's direction, and not its size. The other quantities are unchecked. No measured shift was compared for Mo.", "limits": "There is no silicon channel, gate metal or fixed charge, and the layer was put at the interface by hand. The potentials have no explicit long-range electrostatics. PET-MAD's energies favour large dipoles more than r²SCAN's do, so it probably exaggerates differences between layers. The slab's free faces can set its gap. The melt's height is fixed by an assumed volume for each oxide, which the added thickness mostly repeats.", "note": "This is one small glass. Its step scatters from glass to glass by 0.6 to 1.2 V, depending on the layer, so only the mean of many is a prediction. A state's shares are as the DFT code divides it among the atoms, and another division would give other shares.", "zero_of_the_shifts": "The blank only adds HfO₂ to HfO₂, which should shift nothing, yet its vacuum step lies 0.26 ± 0.05 V from that of the stack with no layer, for an unknown cause. So the zero of these shifts is unsure by about that much, and those from the blank were mostly more negative than the measured ones. This layer's mean shift is negative from the blank and positive from the stack with no layer, so the calculation doesn't show which way it moves a threshold.", "threshold_shift_of_all_cells_V": {"mean": -0.252, "standard_error": 0.083, "cells": 124, "mean_from_the_stack_with_no_layer": 0.008}, "r2SCAN": {"vacuum_step_hafnia_less_silica_eV": -0.98, "slab_gap_eV": 1.859, "highest_filled_state_shares": {"O": 0.95, "Si": 0.0, "Hf": 0.05, "Mo": 0.0}, "lowest_empty_state_shares": {"O": 0.39, "Si": 0.0, "Hf": 0.02, "Mo": 0.59}, "threshold_shift_V": -0.513, "largest_force_left_eV_per_angstrom": 2.138, "dopants": {"Mo": {"effective_coordination_number": 3.98, "oxygen_bond_angstrom": 1.797, "share_of_its_oxygens_on_Si": 0.03, "share_of_its_oxygens_on_Hf": 0.47}}, "Si_O_Si_bridges": 47, "oxygens_on_one_Si": 2, "O_O_bonds": 0}, "HSE06_on_that_structure": {"vacuum_step_hafnia_less_silica_eV": -1.043, "slab_gap_eV": 2.874}, "structure_from_the_learned_potentials": {"cell_angstrom": [10.5, 10.5, 31.0], "elements": "O Si Si O O Si Si O O Si O O Si O O O O O Si O O O O O O O O O Si O O Si O O O Si Si O O O Si O O O Si O O Si O O Si Si Si O Si O O O O Si O O Si Si Si O Si Si O O O O Hf Hf O Hf Hf O O O Hf Hf O O O O O O O O O O Hf O O O Hf Hf Hf O O O O O O Hf O Hf O O O O O O O O O Hf Hf Hf O O O Hf O O O Hf O O Hf Hf Hf O O Hf O O Hf O O Hf O Hf Mo O Mo O O O O O O O Mo O Mo O O O Mo Mo Mo O O O O O O O O Mo O O O O", "tags": "10001011111010010011000010101010111011110000100001011100011010100010011012111211221212221212222112122111222112121122222121111112121121222211112211111111111111111111111111111111", "positions_angstrom": [[10.24, 8.826, 12.042], [2.773, 7.508, 6.16], [5.548, 6.995, 6.964], [3.584, 1.217, 7.905], [3.605, 0.355, 12.51], [3.217, 6.475, 8.67], [10.443, 4.992, 10.645], [2.527, 1.354, 10.324], [3.884, 9.745, 9.828], [4.851, 9.889, 12.936], [8.272, 2.544, 9.271], [2.497, 7.604, 7.76], [2.43, 1.28, 11.95], [8.548, 8.969, 6.002], [0.393, 4.509, 6.739], [0.947, 0.779, 12.342], [6.854, 7.806, 7.476], [10.115, 5.268, 9.102], [3.813, 0.87, 9.459], [4.721, 8.532, 12.01], [9.142, 8.653, 8.572], [6.147, 5.694, 6.202], [2.276, 0.732, 5.773], [8.913, 0.657, 7.539], [1.302, 4.121, 10.736], [10.33, 0.14, 5.395], [2.504, 8.462, 16.852], [8.212, 4.478, 7.446], [10.235, 10.41, 11.705], [4.796, 1.503, 5.623], [9.136, 4.213, 11.204], [2.027, 4.667, 6.692], [3.296, 7.024, 10.182], [6.146, 1.877, 17.3], [5.046, 1.92, 9.851], [0.05, 9.358, 8.993], [5.264, 3.548, 9.612], [2.749, 2.808, 12.433], [6.235, 0.048, 12.439], [0.825, 8.147, 9.717], [6.69, 4.342, 6.903], [7.545, 0.778, 5.279], [4.416, 7.71, 6.008], [2.776, 3.269, 6.283], [7.396, 0.699, 11.556], [5.593, 3.934, 8.045], [2.401, 5.958, 5.724], [9.656, 5.201, 7.554], [9.346, 6.672, 6.943], [7.335, 2.302, 11.723], [8.824, 0.057, 6.007], [2.756, 4.088, 11.428], [0.781, 7.854, 11.309], [10.336, 0.047, 10.069], [1.202, 10.078, 6.1], [2.55, 5.073, 8.18], [4.798, 6.534, 8.324], [0.295, 6.328, 11.505], [3.928, 4.179, 10.31], [6.364, 1.635, 6.036], [6.544, 4.23, 10.352], [6.475, 1.238, 7.618], [7.881, 3.357, 10.646], [3.366, 1.736, 6.39], [7.773, 1.135, 8.601], [0.888, 9.844, 7.69], [3.56, 8.482, 10.886], [8.456, 7.984, 7.268], [6.737, 3.186, 5.791], [2.206, 8.463, 11.816], [7.398, 0.261, 9.95], [1.851, 8.677, 5.507], [4.756, 8.768, 21.66], [4.56, 2.193, 25.295], [2.508, 4.551, 15.287], [8.018, 0.631, 21.562], [0.988, 2.99, 21.687], [2.809, 1.044, 25.72], [3.249, 1.517, 15.371], [9.744, 9.979, 22.078], [2.807, 10.11, 24.192], [6.312, 10.108, 24.19], [1.117, 4.139, 20.005], [4.56, 3.446, 23.714], [6.746, 2.276, 21.587], [6.312, 8.736, 25.66], [9.81, 8.735, 25.672], [8.071, 8.698, 23.709], [2.569, 6.38, 18.674], [2.807, 6.297, 25.721], [6.225, 4.735, 22.01], [4.56, 0.721, 23.905], [9.807, 4.855, 24.196], [8.059, 5.973, 23.901], [6.311, 1.044, 25.718], [2.815, 9.819, 21.948], [2.247, 5.799, 20.524], [4.559, 7.443, 25.292], [4.718, 3.051, 21.522], [1.051, 8.697, 23.709], [8.062, 3.448, 23.712], [9.934, 4.587, 22.108], [9.687, 8.537, 14.619], [6.317, 10.054, 22.098], [1.059, 0.724, 23.903], [2.806, 4.856, 24.199], [4.558, 5.97, 23.906], [0.89, 8.983, 21.391], [2.718, 4.56, 22.094], [6.311, 3.485, 25.667], [1.99, 9.281, 19.634], [8.062, 0.724, 23.9], [4.638, 9.554, 19.84], [4.551, 4.59, 20.149], [1.058, 3.446, 23.716], [2.805, 8.736, 25.66], [6.309, 6.295, 25.719], [8.062, 2.191, 25.294], [6.309, 4.857, 24.196], [5.638, 0.422, 18.537], [4.56, 8.696, 23.709], [9.107, 5.535, 14.953], [0.914, 7.093, 21.162], [0.07, 2.948, 18.712], [8.914, 3.409, 19.586], [1.053, 1.547, 19.988], [4.146, 6.788, 14.63], [8.061, 7.443, 25.292], [5.495, 6.933, 18.64], [9.805, 3.483, 25.67], [3.49, 10.032, 16.044], [2.888, 0.659, 20.012], [1.056, 7.444, 25.293], [9.476, 2.091, 21.749], [9.806, 6.292, 25.721], [9.81, 10.105, 24.194], [9.809, 1.04, 25.721], [1.057, 5.972, 23.905], [3.38, 8.135, 18.615], [6.29, 7.373, 21.424], [1.626, 9.818, 15.009], [8.251, 3.781, 21.411], [2.809, 3.486, 25.671], [1.058, 2.19, 25.298], [6.711, 3.258, 16.17], [8.816, 0.37, 12.24], [6.561, 7.783, 17.324], [0.603, 2.328, 15.039], [7.54, 0.301, 19.615], [7.575, 4.673, 17.021], [2.906, 2.056, 21.638], [10.271, 4.276, 17.153], [1.431, 7.081, 14.398], [10.146, 9.491, 17.013], [2.773, 5.974, 14.178], [7.385, 5.415, 19.878], [9.043, 10.126, 18.319], [2.96, 5.361, 12.452], [9.518, 1.284, 18.003], [4.747, 1.658, 19.951], [0.524, 8.527, 15.62], [5.852, 5.933, 20.454], [9.255, 5.641, 16.614], [8.188, 7.083, 17.688], [3.857, 7.14, 20.814], [0.085, 6.929, 16.695], [6.331, 7.184, 15.793], [4.727, 9.669, 14.517], [9.82, 9.333, 19.644], [7.409, 9.584, 17.484], [1.846, 2.678, 17.495], [2.055, 2.767, 15.755], [5.039, 9.125, 17.315], [5.362, 3.87, 15.321], [3.538, 0.47, 17.969], [7.787, 2.579, 15.061]]}, "structure_after_r2SCAN": {"cell_angstrom": [10.5, 10.5, 31.0], "elements": "O Si Si O O Si Si O O Si O O Si O O O O O Si O O O O O O O O O Si O O Si O O O Si Si O O O Si O O O Si O O Si O O Si Si Si O Si O O O O Si O O Si Si Si O Si Si O O O O Hf Hf O Hf Hf O O O Hf Hf O O O O O O O O O O Hf O O O Hf Hf Hf O O O O O O Hf O Hf O O O O O O O O O Hf Hf Hf O O O Hf O O O Hf O O Hf Hf Hf O O Hf O O Hf O O Hf O Hf Mo O Mo O O O O O O O Mo O Mo O O O Mo Mo Mo O O O O O O O O Mo O O O O", "tags": "10001011111010010011000010101010111011110000100001011100011010100010011012111211221212221212222112122111222112121122222121111112121121222211112211111111111111111111111111111111", "positions_angstrom": [[10.25, 8.8, 12.043], [2.773, 7.508, 6.16], [5.548, 6.995, 6.964], [3.584, 1.217, 7.905], [3.675, 0.29, 12.678], [3.217, 6.475, 8.67], [10.46, 4.975, 10.645], [2.6, 1.227, 10.386], [3.968, 9.702, 9.795], [4.95, 9.795, 12.956], [8.265, 2.545, 9.265], [2.497, 7.604, 7.76], [2.521, 1.195, 12.018], [8.548, 8.969, 6.002], [0.393, 4.509, 6.739], [1.022, 0.711, 12.392], [6.854, 7.806, 7.476], [10.115, 5.268, 9.102], [3.858, 0.832, 9.449], [4.729, 8.472, 12.001], [9.142, 8.653, 8.572], [6.147, 5.694, 6.202], [2.276, 0.732, 5.773], [8.913, 0.657, 7.539], [1.304, 4.078, 10.771], [10.33, 0.14, 5.395], [3.47, 8.284, 17.169], [8.212, 4.478, 7.446], [10.292, 10.389, 11.723], [4.796, 1.503, 5.623], [9.139, 4.209, 11.2], [2.027, 4.667, 6.692], [3.297, 7.004, 10.185], [7.248, 1.618, 17.644], [5.088, 1.882, 9.836], [0.05, 9.358, 8.993], [5.273, 3.515, 9.599], [2.854, 2.743, 12.412], [6.28, -0.011, 12.377], [0.813, 8.126, 9.698], [6.69, 4.342, 6.903], [7.545, 0.778, 5.279], [4.416, 7.71, 6.008], [2.776, 3.269, 6.283], [7.45, 0.676, 11.545], [5.593, 3.934, 8.045], [2.401, 5.958, 5.724], [9.656, 5.201, 7.554], [9.346, 6.672, 6.943], [7.363, 2.276, 11.718], [8.824, 0.057, 6.007], [2.781, 4.02, 11.416], [0.796, 7.845, 11.29], [10.385, 0.041, 10.085], [1.202, 10.078, 6.1], [2.55, 5.073, 8.18], [4.798, 6.534, 8.324], [0.331, 6.313, 11.494], [3.91, 4.111, 10.255], [6.364, 1.635, 6.036], [6.534, 4.2, 10.366], [6.475, 1.238, 7.618], [7.885, 3.349, 10.647], [3.366, 1.736, 6.39], [7.773, 1.135, 8.601], [0.888, 9.844, 7.69], [3.584, 8.469, 10.862], [8.456, 7.984, 7.268], [6.737, 3.186, 5.791], [2.215, 8.501, 11.763], [7.447, 0.243, 9.941], [1.851, 8.677, 5.507], [5.963, 8.46, 22.008], [5.771, 1.826, 25.688], [3.359, 4.622, 15.25], [9.22, 0.259, 21.967], [2.245, 2.742, 22.052], [4.02, 0.678, 26.112], [4.512, 1.396, 15.849], [10.951, 9.63, 22.47], [4.018, 9.744, 24.585], [7.523, 9.742, 24.583], [2.283, 3.903, 20.358], [5.771, 3.079, 24.106], [7.932, 1.93, 22.017], [7.523, 8.369, 26.053], [11.021, 8.368, 26.064], [9.282, 8.331, 24.101], [3.661, 6.186, 19.032], [4.019, 5.93, 26.113], [7.515, 4.448, 22.33], [5.771, 0.354, 24.297], [11.018, 4.488, 24.589], [9.27, 5.607, 24.293], [7.522, 0.677, 26.111], [4.034, 9.45, 22.36], [3.513, 5.463, 20.86], [5.77, 7.077, 25.685], [5.919, 2.671, 21.882], [2.263, 8.331, 24.101], [9.273, 3.081, 24.104], [11.146, 4.236, 22.494], [10.705, 8.501, 14.771], [7.503, 9.716, 22.475], [2.27, 0.358, 24.296], [4.017, 4.49, 24.591], [5.769, 5.604, 24.298], [2.12, 8.628, 21.838], [3.831, 4.212, 22.487], [7.522, 3.119, 26.059], [3.127, 9.013, 20.054], [9.273, 0.358, 24.293], [5.777, 9.227, 20.154], [5.626, 4.254, 20.582], [2.27, 3.08, 24.109], [4.016, 8.37, 26.053], [7.52, 5.929, 26.112], [9.273, 1.824, 25.686], [7.52, 4.491, 24.588], [6.745, 0.094, 18.841], [5.772, 8.329, 24.101], [10.135, 5.016, 15.037], [2.223, 6.759, 21.583], [1.225, 2.75, 19.037], [10.101, 3.23, 19.968], [2.245, 1.366, 20.329], [5.245, 6.296, 14.004], [9.272, 7.077, 25.684], [6.434, 6.819, 18.808], [11.016, 3.117, 26.063], [4.405, 9.898, 16.358], [4.03, 0.386, 20.372], [2.267, 7.078, 25.686], [10.649, 1.732, 22.098], [11.017, 5.925, 26.113], [11.021, 9.739, 24.586], [11.02, 0.674, 26.114], [2.268, 5.605, 24.297], [4.433, 7.926, 18.862], [7.556, 7.134, 21.646], [2.383, 9.923, 15.627], [9.49, 3.38, 21.834], [4.02, 3.119, 26.064], [2.27, 1.824, 25.691], [7.232, 3.072, 16.493], [8.872, 0.376, 12.237], [7.474, 7.539, 17.506], [2.108, 2.356, 15.422], [8.7, 0.112, 19.994], [8.434, 4.336, 16.989], [4.111, 1.716, 22.038], [11.125, 3.991, 17.462], [2.633, 7.352, 14.617], [10.932, 9.034, 17.368], [3.576, 5.927, 14.059], [8.227, 5.179, 19.832], [10.104, 9.866, 18.766], [3.06, 5.298, 12.408], [10.797, 0.957, 18.41], [5.934, 1.328, 20.336], [1.445, 8.403, 15.879], [6.972, 5.605, 20.9], [10.221, 5.314, 16.68], [9.094, 6.724, 17.593], [5.17, 6.728, 21.237], [1.038, 6.601, 16.656], [6.952, 7.022, 16.002], [5.045, 9.44, 14.514], [10.93, 9.064, 20.038], [8.36, 9.271, 18.037], [3.1, 2.881, 17.869], [3.527, 2.856, 16.167], [6.046, 9.056, 17.437], [5.576, 3.744, 16.414], [4.573, 0.267, 18.385], [7.706, 2.544, 14.936]]}, "run_times": ["melt and quench of 2 cells with the learned potential PET-MAD, 64 runs (176 atoms): 2,245 to 7,920 s each on 4 vCPUs (AMD EPYC, Intel Xeon).", "r²SCAN relaxation, 128 runs (176 atoms): 134 to 1,519 s each on 16 vCPUs (AMD EPYC, Intel Xeon).", "HSE06 single point, 4 runs (176 atoms): 613 to 1,022 s each on 16 vCPUs (AMD EPYC, Intel Xeon)."]}